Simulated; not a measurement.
{"reaction": "[VOF₄(OH)]²⁻ + H⁺ + e⁻ ⇌ [VOF₄(H₂O)]²⁻", "what": "Reduction of V(V) with 4 × fluoride, at a net charge of −2, to V(IV), with a proton for each electron", "ligand": {"name": "fluoride", "as_a_neutral_molecule": "HF", "SMILES_without_its_movable_protons,_and_with_its_donors_numbered": "[F-:1]"}, "about": "An equilibrium in water at 25 °C and infinite dilution, of the sort that decides what wet etches, cleans and polishes dissolve and keep in solution. A complex here has one central atom, and is given in its lowest form found, with whatever number of bound waters that has. Ions and ligands are crossed to fill series, so many of these species would really precipitate, polymerise or react further, or form too slowly to be seen, and none of that is considered.", "series": ["Reduction of M(V) with 4 × fluoride, at a net charge of −2, to M(IV), with a proton for each electron", "Reduction of V(V) with 4 × L, at a net charge of −2, to V(IV), with a proton for each electron", "Reduction of V(V) with n × fluoride, at a net charge of −2, to V(IV), with a proton for each electron", "Reduction of V(V) with 4 × fluoride, at a net charge of q, to V(IV), with a proton for each electron"], "method": {"solvent": "There are two models of the water, both inside a continuum. The fuller one gives each solute 12 explicit outer waters, beyond any that are bound to its centre. The other has no outer waters. The continuum has no hydrogen bonds, and hydrates small or highly charged ions too weakly, so without outer waters a reaction that neutralises charge is often too favourable by many powers of ten.", "structures": "The learned potential OrbMol-v2, with a cheap continuum and corrections from DFT, searched the number of bound waters, the donors, the protons' places, the shape and the conformation. The lowest forms were then relaxed in B3LYP-D4 by PySCF, in C-PCM water with SMD's radii, with def2-SVP on H to F, def2-TZVP on heavier atoms (less the main groups' f functions), and diffuse functions on N, chalcogens and halogens. They were ranked by their free energy in ωB97M-V, the main method, less 8 kJ/mol for each bound water, which is our estimate of its gain from outer waters. The lowest was given outer waters, as were any close second and any likely form with one or two more bound waters, which may last only among outer ones. The lowest of those was then taken, by that method and the potential's vibrations, or by DFT's own where those were in doubt. It's used in every method. The model with no outer waters uses the form from which that cluster was begun, which needn't be its own lowest. Except under its clusters, a species is described below as it is with no outer waters.", "outer_waters": "The learned potential searched about 250 arrangements of the outer waters on that form, and B3LYP-D4 relaxed the whole of the likeliest cluster in which the solute keeps its protons and ligands. Its vibrations are from one-sided differences of DFT's forces, less the potential's estimate of their anharmonic error. A solute X has the chemical potential of X(H₂O)₁₂, less that of (H₂O)₁₂ at a twelfth of the liquid's concentration. One minimum so stands for the liquid's many arrangements. Bound waters may come off as it relaxes, which leaves more than 12 outer ones, and those further ones are subtracted at water's own chemical potential. The solute's conformation isn't searched again among the waters, so it may keep an inner hydrogen bond that they would really open. A free ligand, or an ion with only water's ligands, usually has the mean of two or three independent searches. Any CCSD(T) value with outer waters is ωB97M-V's, plus what CCSD(T) changes in the reaction without them, in which each proton is for this counted as H₃O⁺ less H₂O. There is none if a species has another form among the waters.", "free_energies": "All methods share the terms for nuclear motion: a rigid rotor with B3LYP-D4's unscaled harmonic vibrations, from differences of its forces, with Grimme's free-rotor entropy for modes under about 100 cm⁻¹. Small imaginary wavenumbers, which waters' nearly free turns often give, count as real. The terms include the spin's multiplicity and the symmetry number, which for a complex and its clusters is that of its donors on the nearest ideal polyhedron, halved if it's chiral and its ligand isn't. A linear complex has the whole molecule's, if that is larger. Other forms, conformers and orbital degeneracy aren't counted. Solutes are at 1 mol/L, and water is the pure liquid.", "stand_ins": "So it searched again, with a closed-shell element standing in for the centre, for the forms and outer waters of [VOF₄(OH)]²⁻, and for the forms and outer waters of [VOF₄]²⁻. DFT relaxed both results with the real element, and the second was taken if it was clearly lower or a new form.", "energies": "Final energies are single points by PySCF, in the def2-TZVPD basis with density fitting, in SMD's continuum of water at 25 °C, with SMD18's radii for Br and I and at least 2 Å for each metal. Elements past Kr have def2's scalar-relativistic core potentials, and there is no other relativity, no spin–orbit coupling and no counterpoise correction. The second continuum is C-PCM, with 1.2 times the van der Waals radii (1.32 Å for H, and at least 2.4 Å for metals) and no surface tensions. The values in a vacuum are on the same structures. There most ions with two or more negative charges don't bind their last electrons, which only the basis holds in. Open shells are unrestricted. Several fillings of the centre's open shell were tried where its levels lie close.", "water": "With outer waters, a water molecule's chemical potential is the step from (H₂O)₁₂ to (H₂O)₁₃, by the means of about 16 searches of each. Without them, it's that of one molecule in the continuum, at 55.34 mol/L.", "electrons": "The electron is at the standard hydrogen electrode, with H₂ gas at 1 bar calculated in the same method.", "properties": "Charges, spins and Wiberg's bond orders are of ωB97M-V's orbitals in SMD, in intrinsic atomic orbitals that are built on the free atoms' Hartree–Fock orbitals. The frontier levels are that calculation's too, where the lowest empty one is often a diffuse state, and the dipole is about the centre of mass.", "tests": "Of 464 species that were searched again with twice the starts, 13 came out over 14 kJ/mol lower with outer waters, which is 2.5 powers of ten in a constant, and 13 as much higher. The largest fall was 25 kJ/mol. Of 925 searches of outer waters on ions that had several, 1 ended over 25 kJ/mol above their middle one, or the lower of two. Such a stray is left out, but wouldn't be noticed in a complex with a ligand, which nearly always has only one. In 189 reactions with no outer waters, ωB97M-V/def2-QZVPPD was 2.9 kJ/mol from the main method on average (4.2% of their free energies' mean size). In 189 reactions with no outer waters, ωB97M-V by Psi4 was 0.9 kJ/mol from the main method on average (1.3% of their free energies' mean size).", "runs": "The runs below include those on rival forms, whose warnings needn't apply to the forms that are used."}, "results": [{"model": "with 12 outer waters", "equation": "[VOF₄(OH)]²⁻ + H⁺ + e⁻ ⇌ [VOF₄(H₂O)]²⁻", "known_error": "Against 76 potentials that were measured, or follow from measured constants, ωB97M-V's values with 12 outer waters were 0.20 V off on average (34% of their mean size), with a mean error of +0.12. The other methods' average misses were: PBE0-D3(BJ) 0.19, r²SCAN-D4 0.31, CCSD(T) 0.08 (on 12). Between like-charged cases that differ only in the ion or the ligand, the 104 changes were off by 35% of their measured mean size, and 96% of the 83 of 0.2 V or more had the right sign. Within one oxidation state, the 46 changes were off by 14% of their measured mean size, and 100% of the 35 of 0.2 V or more had the right sign. The check of ωB97M-V, whose marks were 0.3 V, 50% and 85%, was passed. For the 2 with this case's charges, the mean error was −0.12. Too few have this ion or this ligand to give an error for those.", "scatter": "Independent searches of one solute's outer waters scatter by about 6 kJ/mol, which here is a standard deviation of about 0.08 in the value.", "standard potential against the hydrogen electrode, in V": {"ωB97M-V": 1.63, "PBE0-D3(BJ)": 1.43, "r²SCAN-D4": 0.85}, "agreement": "The 3 methods agree in sign, and span 0.78, or 48% of ωB97M-V's value. They share the structures and the model of the water, whose errors aren't in that spread."}, {"model": "with no outer waters", "equation": "[VOF₄(OH)]²⁻ + H⁺ + e⁻ ⇌ [VOF₄]²⁻ + H₂O", "known_error": "Against 76 potentials that were measured, or follow from measured constants, ωB97M-V's values with no outer waters were 0.47 V off on average (83% of their mean size), with a mean error of +0.43. The other methods' average misses were: PBE0-D3(BJ) 0.36, r²SCAN-D4 0.27, LC-ωPBE-D3(BJ) 0.44, CCSD(T) 0.29 (on 12). Between like-charged cases that differ only in the ion or the ligand, the 104 changes were off by 29% of their measured mean size, and 99% of the 83 of 0.2 V or more had the right sign. Within one oxidation state, the 46 changes were off by 18% of their measured mean size, and 100% of the 35 of 0.2 V or more had the right sign. The check of ωB97M-V, whose marks were 0.3 V, 50% and 85%, was missed. For the 2 with this case's charges, the mean error was −0.19. Too few have this ion or this ligand to give an error for those.", "standard potential against the hydrogen electrode, in V": {"ωB97M-V": 1.56, "PBE0-D3(BJ)": 1.41, "r²SCAN-D4": 0.68, "LC-ωPBE-D3(BJ)": 1.61}, "agreement": "The 4 methods agree in sign, and span 0.93, or 60% of ωB97M-V's value. They share the structures and the model of the water, whose errors aren't in that spread.", "in_another_continuum": {"ωB97M-V in C-PCM": 1.52}}], "change_per_unit_of_pH_V": -0.059, "free_energy's_parts_kJ_per_mol, with H₂ as the reductant": {"ωB97M-V energy in a vacuum": -114.7, "ωB97M-V SMD solvation": -32.8, "B3LYP-D4 nuclear motion, with spin and symmetry": -2.5, "total with no outer waters": -150.0, "ωB97M-V change to the model with outer waters": -6.9, "total with 12 outer waters": -156.9}, "species": [{"species": "[VOF₄(OH)]²⁻", "spin": "singlet", "coordination_number": 6, "shape": "octahedral", "opposite_each_other": ["F and F", "F and O", "F and OH"], "bonds_to_the_centre": [{"donor": "F", "B3LYP-D4_lengths_Å": [1.871, 1.872, 1.88, 2.074], "ωB97M-V_bond_orders": [0.55, 0.55, 0.53, 0.27]}, {"donor": "O", "B3LYP-D4_lengths_Å": [1.597], "ωB97M-V_bond_orders": [2.0]}, {"donor": "OH", "B3LYP-D4_lengths_Å": [1.85], "ωB97M-V_bond_orders": [0.85]}], "ωB97M-V_charges_e": {"V": 1.6, "F, on average": -0.66, "O": -0.51, "OH": -0.43}, "most_positive_proton": {"on": "O", "ωB97M-V_charge_e": 0.386, "B3LYP-D4_bond_length_Å": 0.973}, "ωB97M-V_levels_eV": {"highest filled": -10.773, "lowest empty": -0.345}, "ωB97M-V_dipole_D": 2.14, "ωB97M-V_SMD_solvation_energy_kJ_per_mol": -880.2, "B3LYP-D4_zero_point_energy_kJ_per_mol": 63.3, "symmetry_number": 1, "searched": {"relaxations by the learned potential": 352, "constitutions ranked by DFT": 10, "forms that DFT began to relax": 17}, "B3LYP-D4_harmonic_wavenumbers_cm⁻¹": "156 159 167 231 264 289 301 310 324 342 411 479 506 540 594 780 997 3728", "B3LYP-D4_atoms_Å": "V 0.000 0.000 0.000; F -0.772 -1.400 0.973; F 0.680 -1.514 -1.243; F 0.682 1.140 -1.319; F -1.558 -0.056 -1.051; O -0.409 1.156 1.023; O 1.672 -0.291 0.737; H 2.061 -1.001 0.197", "its_clusters_with_outer_waters": [{"hydrogen_bonds_given_to_the_outer_waters": 1, "hydrogen_bonds_taken_from_them": 8, "ωB97M-V_charge_on_them_e": -0.41, "B3LYP-D4_bonds_to_the_centre_Å": {"F": [1.86, 1.865, 1.924, 2.225], "O": [1.578], "OH": [1.798]}, "ωB97M-V_chemical_potential_less_that_with_no_outer_waters_kJ_per_mol": -30.6}], "the_first_cluster's_B3LYP-D4_atoms_Å": "V 0.000 0.000 0.000; F -0.111 -1.862 0.016; F 0.387 -0.337 -2.164; F -0.059 1.764 -0.589; F -1.820 -0.091 -0.619; O -0.328 0.261 1.521; O 1.793 -0.010 0.126; H 2.333 -0.129 -0.704; O 0.669 -2.806 -3.179; H -0.037 -3.307 -2.720; H 0.563 -1.896 -2.811; O 3.078 0.300 2.534; H 2.644 0.186 1.656; H 4.024 0.203 2.351; O -1.781 3.522 -1.787; H -1.092 2.940 -1.407; H -1.866 3.230 -2.726; O 3.037 -0.276 -2.266; H 3.257 -1.232 -2.357; H 2.083 -0.233 -2.505; O -2.061 2.625 -4.390; H -1.449 3.073 -4.993; H -1.743 1.688 -4.352; O -3.027 -1.508 -2.576; H -2.706 -0.992 -1.806; H -2.523 -1.099 -3.313; O 3.285 -3.053 -2.472; H 3.779 -3.388 -3.235; H 2.331 -3.094 -2.743; O -3.007 2.788 2.279; H -3.232 2.518 1.354; H -3.738 3.362 2.550; O -3.552 1.984 -0.304; H -3.050 2.626 -0.859; H -3.007 1.172 -0.374; O -1.518 -3.595 -1.553; H -1.047 -3.037 -0.898; H -2.120 -2.952 -2.001; O -1.264 0.022 -4.149; H -0.609 -0.075 -3.404; H -0.826 -0.352 -4.928; O -2.984 -5.557 -0.293; H -2.927 -6.334 -0.867; H -2.456 -4.863 -0.758"}, {"species": "[VOF₄]²⁻", "spin": "doublet", "spins_tried": ["doublet"], "ωB97M-V_⟨S²⟩": 0.759, "coordination_number": 5, "shape": "distorted square pyramidal", "bonds_to_the_centre": [{"donor": "F", "B3LYP-D4_lengths_Å": [1.904, 1.905, 1.907, 1.908], "ωB97M-V_bond_orders": [0.47, 0.47, 0.47, 0.47]}, {"donor": "O", "B3LYP-D4_lengths_Å": [1.615], "ωB97M-V_bond_orders": [1.85]}], "ωB97M-V_charges_e": {"V": 1.53, "F, on average": -0.7, "O": -0.73}, "ωB97M-V_spin_on_the_centre": 1.04, "ωB97M-V_levels_eV": {"highest filled": -8.587, "lowest empty": 1.032}, "ωB97M-V_dipole_D": 0.42, "ωB97M-V_SMD_solvation_energy_kJ_per_mol": -882.2, "B3LYP-D4_zero_point_energy_kJ_per_mol": 27.1, "symmetry_number": 4, "searched": {"relaxations by the learned potential": 352, "constitutions ranked by DFT": 6, "forms that DFT began to relax": 15}, "B3LYP-D4_harmonic_wavenumbers_cm⁻¹": "53 216 222 234 284 295 298 404 508 512 517 980", "B3LYP-D4_atoms_Å": "V 0.000 0.000 0.000; F -0.275 -1.776 -0.638; F -0.787 1.649 0.547; F -0.489 0.538 -1.760; F -0.631 -0.671 1.667; O 1.598 0.191 0.134", "forms_compared_with_outer_waters": {"about": "Each is from its own search, and as DFT left it. Their free energies are by ωB97M-V and the learned potential's vibrations, and are unsure by about 10 kJ/mol. ", "forms": [{"form": "[VOF₄(H₂O)]²⁻", "spin": "doublet", "shape": "octahedral", "donors": {"F": 4, "O": 1, "H₂O": 1}, "free_energy_kJ_per_mol": 0}, {"form": "[VOF₄]²⁻", "spin": "doublet", "shape": "trigonal bipyramidal", "donors": {"F": 4, "O": 1}, "free_energy_kJ_per_mol": 5}]}, "its_clusters_with_outer_waters": [{"its_form_in_this_cluster": {"form": "[VOF₄(H₂O)]²⁻", "spin": "doublet", "shape": "octahedral", "donors": {"F": 4, "O": 1, "H₂O": 1}}, "hydrogen_bonds_given_to_the_outer_waters": 2, "hydrogen_bonds_taken_from_them": 9, "ωB97M-V_charge_on_them_e": -0.41, "B3LYP-D4_bonds_to_the_centre_Å": {"F": [1.939, 1.943, 1.944, 1.944], "O": [1.6], "H₂O": [2.433]}, "ωB97M-V_chemical_potential_less_that_with_no_outer_waters_kJ_per_mol": -46.5}], "the_first_cluster's_B3LYP-D4_atoms_Å": "V 0.000 0.000 0.000; F 0.900 0.565 -1.628; F -1.098 0.089 1.602; F 1.441 0.841 0.995; F -1.612 -0.190 -1.062; O 0.473 -1.526 0.073; O -0.750 2.313 -0.089; H -0.570 2.667 -0.989; H -0.322 2.952 0.536; O -2.335 3.954 2.864; H -2.916 4.589 3.309; H -2.838 3.614 2.082; O -1.169 1.580 3.864; H -1.167 1.032 3.048; H -1.623 2.410 3.601; O -4.288 -0.592 -0.899; H -4.578 0.279 -1.244; H -3.310 -0.552 -0.984; O -3.795 0.226 1.731; H -4.100 -0.155 0.877; H -2.822 0.084 1.714; O 0.206 4.163 1.706; H -0.657 4.242 2.168; H 0.745 3.594 2.303; O -3.364 2.730 0.637; H -3.599 1.876 1.079; H -2.440 2.575 0.314; O -2.381 1.295 -3.187; H -3.204 1.682 -2.819; H -2.064 0.713 -2.460; O 1.479 2.238 3.287; H 1.536 1.676 2.481; H 0.592 2.011 3.650; O -4.632 2.111 -1.720; H -5.403 2.663 -1.919; H -4.251 2.461 -0.875; O -0.124 2.835 -2.756; H 0.436 2.068 -2.518; H -0.969 2.407 -3.035; O 3.945 0.180 0.287; H 4.519 0.807 0.749; H 3.031 0.441 0.546; O 0.198 -0.577 -3.980; H 0.452 -0.191 -3.112; H -0.654 -0.160 -4.179"}], "run_times": ["a search by a learned potential (OrbMol-v2, with a cheap continuum), with single points and forces by B3LYP-D4 in C-PCM water in PySCF, 2 runs (9 to 11 atoms): 123 to 208 s each on 8 vCPUs (AMD EPYC).", "relaxation of the likeliest forms by B3LYP-D4 in C-PCM water, in PySCF, 4 runs (9 to 11 atoms): 136 to 342 s each on 8 vCPUs (AMD EPYC, Intel Xeon).", "a search by a learned potential (OrbMol-v2, with a cheap continuum and a closed-shell stand-in for the centre), with single points and forces by B3LYP-D4 in C-PCM water in PySCF, 2 runs (9 to 11 atoms): 89 to 186 s each on 8 vCPUs (AMD EPYC, Intel Xeon).", "a search by a learned potential (OrbMol-v2, with a cheap continuum), with single points by B3LYP-D4 in C-PCM water in PySCF (3 atoms): 18 s on 8 vCPUs (AMD EPYC).", "relaxation of the likeliest forms by B3LYP-D4 in C-PCM water, in PySCF (3 atoms): 17 s on 4 vCPUs (AMD EPYC).", "vibrations by B3LYP-D4 in C-PCM water, in PySCF, 4 runs (2 to 8 atoms): 5 to 153 s each on 4 vCPUs (AMD EPYC).", "def2-TZVPD single points in PySCF, in four functionals in SMD water, and in ωB97M-V also in C-PCM and a vacuum, 5 runs (2 to 8 atoms): 5 to 269 s each on 4 vCPUs (AMD EPYC).", "a search for forms with more bound waters by a learned potential (OrbMol-v2, with a cheap continuum), with single points by B3LYP-D4 in C-PCM water in PySCF, 2 runs (9 to 11 atoms): 43 to 58 s each on 8 vCPUs (AMD EPYC).", "a search of outer waters by a learned potential (OrbMol-v2, with a cheap continuum), 3 runs (42 to 45 atoms): 425 to 894 s each on 32 vCPUs (AMD EPYC, Intel Xeon).", "relaxation with outer waters by B3LYP-D4 in C-PCM water, in PySCF, 6 runs (42 to 45 atoms): 552 to 1,800 s each on 16 vCPUs (AMD EPYC, Intel Xeon).", "a search of outer waters by a learned potential (OrbMol-v2, with a cheap continuum), with a closed-shell stand-in for the centre, 3 runs (42 to 45 atoms): 628 to 2,033 s each on 32 vCPUs (AMD EPYC, Intel Xeon).", "vibrations with outer waters by B3LYP-D4 in C-PCM water, in PySCF, 3 runs (44 to 45 atoms): 1,643 to 2,092 s each on 32 vCPUs (AMD EPYC, Intel Xeon).", "def2-TZVPD single points in PySCF, in three functionals in SMD water, 3 runs (42 to 45 atoms): 1,217 to 1,599 s each on 16 vCPUs (AMD EPYC, Intel Xeon).", "relaxation by B3LYP-D4 in C-PCM water, in PySCF (2 atoms): 17 s on 4 vCPUs (AMD EPYC)."]}